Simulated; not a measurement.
{"formula": "LaInGa", "space_group": "Imma", "property": "electric field gradients and quadrupole couplings", "method": {"name": "r²SCAN", "program": "dft", "known_error": "In our tests on 74 crystals, 83 quadrupole couplings of various elements lay typically 10% from the measured ones, and within 25% four times in five, though small ones can be far off."}, "notes": ["The gradients are for atoms at rest. Vzz is the tensor's principal value of largest size. A coupling is the size of eQVzz/h, for the isotope's tabulated quadrupole moment Q (Stone, IAEA, INDC(NDS)-0833, 2021).", "Spin–orbit coupling is left out, which can move the gradients at and beside In. In our tests it moved some heavy elements' by next to nothing, and Bi's in Bi₂Se₃ by over half."], "caution": "Some of these results are doubtful; see the notes after them.", "values": {"sites": {"La": {"Vzz_1e21_V_per_m2": 3.17, "asymmetry": 0.02, "isotope": "139La", "quadrupole_coupling_size_MHz": 15.8, "highest_NQR_line_MHz": 3.38}, "In": {"Vzz_1e21_V_per_m2": 1.11, "asymmetry": 0.61, "isotope": "115In", "quadrupole_coupling_size_MHz": 20.8, "highest_NQR_line_MHz": 3.36}, "Ga": {"Vzz_1e21_V_per_m2": -0.6, "asymmetry": 0.92, "Vzz_axis": "along b", "isotope": "69Ga", "quadrupole_coupling_size_MHz": 2.49, "highest_NQR_line_MHz": 1.41}}}, "structure": {"cell": {"a": 4.529, "b": 9.075, "c": 7.848}, "sites": [["La", "4a", 0, 0, 0], ["In", "4e", 0, 0.25, 0.3478], ["Ga", "4e", 0, 0.25, 0.682]], "relaxed_in": "r²SCAN", "starting_structure": "a calculated one from the Alexandria database"}, "ground_state": {"method": "r²SCAN", "program": "dft", "energy_above_hull_meV_per_atom": 51, "magnetic_order": "none"}, "notes_on_the_results": {"notes": ["At Ga, a coarser mesh of k-points changes the gradient by 8%.", "By Löwdin's projections, Ga's p orbital along the axis of Vzz holds 0.86 electrons, and the two across it 0.75 each on average. These counts move charge from anions to cations, so they compare only between sites with like neighbours, and to about 0.03 electron. In our tests an imbalance of under 0.2 electron followed the gradient poorly.", "At La and In, a coarser mesh of k-points may change the gradient by up to a quarter, or by 0.04 × 10²¹ V/m² where it is small.", "Where the asymmetry is near 1, Vzz's sign and axis say little."]}, "run_times": {"this_property": ["r²SCAN single point with electric field gradients (6 atoms, 2,592 k-points): 16 s on 16 vCPUs (AMD EPYC).", "r²SCAN single point with electric field gradients (6 atoms, 1,152 k-points): 34 s on 4 vCPUs (Intel Xeon).", "r²SCAN single point (6 atoms, 576 k-points): 44 s on 4 vCPUs (Intel Xeon).", "Together these used 9.5 vCPU-minutes."]}}